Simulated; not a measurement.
{"property": "nucleation of a metal on a surface: a small cluster, flat against heaped", "metal": "Co", "atoms": 5, "substrate": "bare monoclinic WO₃(001)", "series": ["Co clusters on bare monoclinic WO₃(001), by the number of atoms", "Clusters of 5 atoms on bare monoclinic WO₃(001), by the metal", "Clusters of 5 Co atoms, by the substrate"], "slab": "The slab was cut from the bulk crystal, with 4 layers of octahedra, of which the lowest 2 are held. Half of the outer W keep their upright O. Its back is bare and relaxed. Its cell has 128 atoms. The crystal's relaxed lattice is up to 2.5% from the measured one (Acta Cryst. B 25, 1420), and the slab's W planes lie 3 to 4% further apart than in that relaxed crystal. A metal can give electrons to this oxide's low empty band. Its energies would then depend more on the cell, the k-mesh and any self-trapping, which weren't tested here.", "method": "Plane-wave PAW DFT, with a dipole correction, a 2×2 k-mesh and 0.03 eV of Gaussian smearing, from which the energies are extrapolated to none. r²SCAN+rVV10 (cutoff 570 eV) chose the structures. PBEsol (510 eV) and rev-vdW-DF2 (510 eV) relaxed those again wherever they give a value, with no wider search. All are on r²SCAN+rVV10's lattice. In the DFT code each final energy had a search for lower electronic states with collinear spins, which doesn't try every magnetic order. There is no spin–orbit, zero-point or thermal term, and no vibrations were calculated. The free atom is in each method's lowest state, which needn't be the real atom's.", "search": "The learned potentials PET-MAD-S v1.6.0 and PET-OMat-S v1.0.0 (with D3) and a third one relaxed 590 random, grown and altered starts, some of them as deep as the lone adatom, and any that split or came within 4.3 Å of its periodic image was dropped. r²SCAN+rVV10 at 450 eV on a 1×1 k-mesh shifted off Γ began to relax 34 of their low structures, and went on with 11, of which 4 had the full settings. A potential also chose some of the relaxations' steps, but every structure here ends on DFT's own forces (at most 0.06 eV/Å, or 0.08 in the other relaxed methods).", "definitions": "A cluster is heaped if an atom sits on top of others, or stands over 1.2 Å above one and clearly further from the slab, so an upright one counts. Any other is called flat, and can be tilted, puckered or even three-dimensional. Either may be a saddle. One under which a bond of the slab has parted counts apart, as reacted. Reactions, alloying and defects weren't searched for. But for their difference, the energies are of the lower of flat and heaped, and a positive binding is a gain.", "known_errors": "This method missed our own marks against measurements. In r²SCAN+rVV10, dimers' binding on metals had a median error of 47% (0.09 eV; always guessing the measured median gives 34%), too strong in 6 of 14, with the right sign in 10 of 11 changes over 0.1 eV. Lone atoms' binding, nearly all on metals, had a median error of 26% (0.53 eV; always guessing the measured median gives 15%), too strong in 21 of 26, with the right sign in 48 of 62 changes over 0.1 eV. Whether the flat cluster of six is the lower gave the observed wetting in 50 of 59 pairs, and wrongly said 'wets' in 9 and 'does not wet' in 0, while guessing that metals alone are wetted gets 50. No nitride, silica or passivated face was among these. A search of twice the effort from another seed, on 25 random pairs of this sort, ended over 0.1 eV lower for 8 of 129 structures and as much higher for 1 (by at most 1.2 eV, or 11% of that one's binding against free atoms). It found 6 forms that the first hadn't, and missed 3. With a denser mesh (and a metal one layer thicker) or a wider sheet, the binding per atom of 12 clusters of four against free atoms moved by at most 0.09 eV (2%). Heaped less flat moved by at most 0.11 eV (10% of its mean size), but for one case whose new search missed the lowest heap, by 2.0 eV.", "doubts": ["Some of these results are doubtful; see the notes after them."], "note": "Its flat form's atoms differ in height by 1.4 Å, so that form isn't a level layer.", "energies_eV": {"heaped less flat, for the whole cluster (positive if flat is lower)": {"r²SCAN+rVV10": -0.14, "PBEsol": -0.55, "rev-vdW-DF2": -0.73}, "binding per atom, against lone adatoms": {"r²SCAN+rVV10": -0.61, "PBEsol": -0.04, "rev-vdW-DF2": 0.12}, "binding of the last atom, against a lone adatom": {"r²SCAN+rVV10": -0.65, "PBEsol": 0.19, "rev-vdW-DF2": 0.31}, "energy per atom over the bulk metal": {"r²SCAN+rVV10": 1.27, "PBEsol": 1.42, "rev-vdW-DF2": 1.34}, "binding per atom, against free atoms": {"r²SCAN+rVV10": 3.62, "PBEsol": 4.4, "rev-vdW-DF2": 3.83}, "binding against two clusters, of 3 and 2 atoms": {"r²SCAN+rVV10": -0.45, "PBEsol": 0.74, "rev-vdW-DF2": 0.8}}, "agreement_on_the_sign": {"heaped less flat, for the whole cluster (positive if flat is lower)": "all 3 methods agree", "binding per atom, against lone adatoms": "the methods disagree"}, "structures_in_r²SCAN+rVV10": {"surface_cell_ang": [[10.42, 0.0], [-0.04, 10.42]], "flat": {"shape": "three-dimensional", "raised_atoms": 0, "distances_between_neighbours_ang": [2.19, 2.2, 2.22, 2.28, 2.44, 2.55, 2.72], "each_atom's_nearest_in_the_slab_ang": ["O 1.91", "O 2.01, O 2.10", "O 1.84", "O 1.92, O 2.07", "O 1.97, O 2.01, O 2.12, O 2.12"], "heights_over_the_clean_slab's_highest_atom_but_H_ang": [0.59, 0.1, 0.42, 0.14, -0.86], "largest_move_of_a_slab_atom_but_H_ang": 0.48, "bader_charge_e": 2.49, "atoms'_Hirshfeld_moments_muB": [2.0, 2.0, 1.9, 2.0, 1.9], "moment_of_the_cell_muB": 9.9, "work_function_eV": 4.66, "binding_within_the_cluster_lifted_off_and_frozen_eV": 9.34, "binding_of_that_frozen_cluster_to_the_slab_eV": 8.62, "distance_to_its_periodic_image_ang": 6.6, "atoms_from_its_middle_ang": ["Co 0.36 0.89 0.51", "Co -1.49 -1.05 0.02", "Co 0.66 -1.31 0.34", "Co -1.76 1.22 0.07", "Co 2.22 0.25 -0.94"], "nearest_slab_atoms_ang": ["O 1.70 -2.73 -0.19", "O 1.70 2.05 -0.21", "O -3.33 2.30 -0.17", "O 3.25 -1.18 -1.81", "O -1.91 -1.20 -1.93", "O -1.50 1.39 -1.98", "O -2.81 -2.68 -0.03", "O 1.06 0.97 -2.56", "O 3.69 1.31 -2.06", "W 2.10 2.54 -1.97", "W -3.12 2.53 -1.92", "O 0.62 -1.62 -2.57", "W -3.07 -2.77 -1.77", "W -0.48 -0.12 -2.60", "W 2.08 -2.76 -1.94", "W 4.81 -0.18 -2.52", "O -1.97 4.02 -1.82"]}, "heaped": {"shape": "three-dimensional", "raised_atoms": 1, "distances_between_neighbours_ang": [2.21, 2.21, 2.29, 2.29, 2.29, 2.32, 2.32, 2.41, 2.87], "each_atom's_nearest_in_the_slab_ang": ["O 1.82", "O 1.95, O 2.04", "O 1.91, O 2.01", "O 3.85", "O 1.86"], "heights_over_the_clean_slab's_highest_atom_but_H_ang": [0.74, 0.11, 0.2, 2.05, 0.5], "largest_move_of_a_slab_atom_but_H_ang": 0.43, "bader_charge_e": 2.1, "atoms'_Hirshfeld_moments_muB": [1.9, 2.0, 2.1, 1.8, 1.9], "moment_of_the_cell_muB": 9.5, "work_function_eV": 3.78, "binding_within_the_cluster_lifted_off_and_frozen_eV": 10.53, "binding_of_that_frozen_cluster_to_the_slab_eV": 7.56, "distance_to_its_periodic_image_ang": 8.1, "atoms_from_its_middle_ang": ["Co 1.19 -1.23 0.02", "Co -0.92 -1.02 -0.61", "Co -1.12 1.29 -0.52", "Co -0.27 0.01 1.33", "Co 1.12 0.96 -0.22"], "nearest_slab_atoms_ang": ["O 2.29 -2.43 -0.80", "O 2.46 2.07 -0.88", "O -2.61 2.47 -0.79", "O -1.28 -1.04 -2.52", "O -0.93 1.51 -2.51", "O -2.21 -2.59 -0.75", "W -2.58 2.69 -2.57", "W -2.51 -2.63 -2.49", "W 0.10 0.08 -3.27", "O 1.55 1.22 -3.26", "O 1.24 -1.38 -3.13", "W 2.68 -2.54 -2.56", "W 2.70 2.61 -2.57"]}}, "lone_adatom": {"binding_against_the_free_atom_eV": {"r²SCAN+rVV10": 4.23, "PBEsol": 4.44, "rev-vdW-DF2": 3.71}, "in_r²SCAN+rVV10": {"each_atom's_nearest_in_the_slab_ang": ["O 2.00, O 2.00, O 2.05, O 2.08, O 2.09"], "heights_over_the_clean_slab's_highest_atom_but_H_ang": [-0.95], "largest_move_of_a_slab_atom_but_H_ang": 0.53, "bader_charge_e": 1.34, "atoms'_Hirshfeld_moments_muB": [2.6], "moment_of_the_cell_muB": 2.6, "work_function_eV": 5.72}}, "free_atom's_unpaired_electrons": {"r²SCAN+rVV10": 3.0, "PBEsol": 3.0, "rev-vdW-DF2": 3.0, "HSE06+D3(BJ)": 3.0}, "bulk_metal_cohesive_energy_eV": {"r²SCAN+rVV10": 4.89, "PBEsol": 5.82, "rev-vdW-DF2": 5.17}, "fcc_Co_over_the_hcp_that_is_the_reference_eV": {"r²SCAN+rVV10": -0.04, "PBEsol": 0.02, "rev-vdW-DF2": 0.02}, "clean_slab_in_r²SCAN+rVV10": {"band_edges_from_the_vacuum_on_a_2x2_mesh_through_Gamma_eV": [-8.25, -6.91]}, "other_runs": "Those of the lone adatom, the clean slab and the other references are in this pair's record of two atoms, and each smaller cluster's in its own.", "notes_on_the_results": {"doubts": ["Under the lone adatom, a slab atom over 4.5 Å away moved by 0.4 Å, so its energy may include a change of the surface itself.", "The lone adatom lies 0.9 Å below the slab's highest atom but H, and so in the surface or a hollow of it.", "An atom of the heaped cluster of 4 lies 1.2 Å below the slab's highest atom but H, and so in the surface or a hollow of it.", "An atom of the flat cluster lies 0.9 Å below the slab's highest atom but H, and so in the surface or a hollow of it.", "In r²SCAN+rVV10 the lone adatom has sunk into the surface, while 2 of the 5 atoms of the cluster that the energies use lie over 1.5 Å higher. So its bindings against lone adatoms include the cost of bringing those up, and don't say how atoms bind when they meet on top of the surface.", "The program questioned the state or energy of the lone adatom in HSE06+D3(BJ) (dispersion_reference_change), the flat cluster of 4 in HSE06+D3(BJ) (dispersion_reference_change), the heaped cluster of 4 in HSE06+D3(BJ) (dispersion_reference_change) and the clean slab in HSE06+D3(BJ) (dispersion_reference_change)."]}, "run_times": ["relaxations with a learned potential, and not DFT, 5 runs (133 atoms): 2 to 38 s each on one shared H100.", "search for a cluster's structures on the learned potential PET-MAD-S v1.6.0 (133 atoms): 1,255 s on 8 vCPUs (AMD EPYC).", "search for a cluster's structures on the learned potential PET-OMat-S v1.0.0 (133 atoms): 1,646 s on 8 vCPUs (AMD EPYC).", "r²SCAN+rVV10 points of a first look at a cluster, in the DFT code, 12 runs (133 atoms): 276 to 1,009 s each on 8 vCPUs (AMD EPYC, AMD EPYC 9755, Intel Xeon).", "r²SCAN+rVV10 points of a first look at a cluster (first steps chosen on PET-MAD-S v1.6.0, corrected to them), in the DFT code, 12 runs (133 atoms): 293 to 1,218 s each on 8 vCPUs (AMD EPYC, AMD EPYC 9755, Intel Xeon).", "r²SCAN+rVV10 points of a first look at a cluster (first steps chosen on PET-OMat-S v1.0.0, corrected to them), in the DFT code, 10 runs (133 atoms): 410 to 1,903 s each on 8 vCPUs (AMD EPYC, AMD EPYC 9755, Intel Xeon).", "r²SCAN+rVV10 points that relax a cluster (first steps chosen on PET-MAD-S v1.6.0, corrected to them), in the DFT code, 6 runs (133 atoms): 1,336 to 3,757 s each on 8 vCPUs (AMD EPYC, Intel Xeon).", "r²SCAN+rVV10 points that relax a cluster, in the DFT code (133 atoms): 1,985 s on 8 vCPUs (Intel Xeon).", "r²SCAN+rVV10 points that relax a cluster (first steps chosen on PET-OMat-S v1.0.0, corrected to them), in the DFT code, 4 runs (133 atoms): 2,002 to 6,273 s each on 8 vCPUs (AMD EPYC, Intel Xeon).", "r²SCAN+rVV10 points that relax a cluster, with the search for lower states, in the DFT code (133 atoms): 2,871 s on 16 vCPUs (AMD EPYC).", "r²SCAN+rVV10 points that relax a cluster, with the search for lower states (first steps chosen on PET-MAD-S v1.6.0, corrected to them), in the DFT code, 3 runs (133 atoms): 4,536 to 11,112 s each on 16 vCPUs (AMD EPYC, Intel Xeon).", "search for a cluster's structures at the lone adatom's depth, on the learned potential PET-MAD-S v1.6.0 (133 atoms): 425 s on 16 vCPUs (AMD EPYC).", "search for a cluster's structures at the lone adatom's depth, on the learned potential PET-OMat-S v1.0.0 (133 atoms): 416 s on 16 vCPUs (AMD EPYC).", "PBEsol points that relax a cluster, with the search for lower states, in the DFT code (133 atoms): 1,099 s on 16 vCPUs (AMD EPYC).", "rev-vdW-DF2 points that relax a cluster, with the search for lower states, in the DFT code (133 atoms): 4,369 s on 16 vCPUs (Intel Xeon).", "r²SCAN+rVV10 single points of a cluster lifted off its slab, with the search for lower states, in the DFT code, 2 runs (5 atoms): 561 to 861 s each on 8 vCPUs (AMD EPYC).", "PBEsol points that relax a cluster, with the search for lower states (first steps chosen on PET-MAD-S v1.6.0, corrected to them), in the DFT code (133 atoms): 2,461 s on 16 vCPUs (Intel Xeon).", "rev-vdW-DF2 points that relax a cluster, with the search for lower states (first steps chosen on PET-MAD-S v1.6.0, corrected to them), in the DFT code (133 atoms): 1,864 s on 16 vCPUs (Intel Xeon)."]}